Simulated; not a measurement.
{"formula": "Si3N4", "space_group": "P6_3/m", "property": "point defect", "of": {"defect": "Ag on Si's site"}, "method": {"name": "r²SCAN supercell at one k-point, searched from several starting structures in PBEsol, corrected for its size, and set against HSE06's band edges, with the energies of the states that are stable or nearly so from a larger supercell of 168 atoms", "program": "VASP 6.6.1, with our DFT code for the band edges and the permittivity, and pydefect 0.10.1 for the correction", "known_error": "Twenty-nine levels of Ti to Cu, nearly all in tetrahedral semiconductors, were 0.2 eV from measured ones on average, but both in gaps of over 3.5 eV were 0.8 too high; formation energies were 0.5 eV off for Schottky and Frenkel pairs, nearly all in halides, and a like calculation of neutral oxygen vacancies was 0.8 eV off; those tests had no larger supercell and no 4d or 5d guest."}, "notes": ["The remaining notes are on the crystal's structure and ground state.", "The gap in r²SCAN is typically 20 to 30% too narrow, by our tests."], "caution": "Some of these results are doubtful; see the notes after them.", "values": {"host_band_gap_eV": 5.77, "stable_charges": [1, 0, -1, -2, -3], "transition_levels": [{"charges": "+1/0", "above_valence_band_eV": 0.42, "below_conduction_band_eV": 5.35}, {"charges": "0/-1", "above_valence_band_eV": 1.3, "below_conduction_band_eV": 4.46}, {"charges": "-1/-2", "above_valence_band_eV": 2.23, "below_conduction_band_eV": 3.54}, {"charges": "-2/-3", "above_valence_band_eV": 3.43, "below_conduction_band_eV": 2.34}], "formation_energy_with_fermi_level_at_valence_band_top_eV": {"+1": 8.54, "0": 8.96, "-1": 10.26, "-2": 12.49, "-3": 15.92}, "formation_energy_with_fermi_level_in_mid_gap_eV": 6.72, "growth_for_these_energies": {"favours_the_defect": "most", "chemical_potentials_from_elements_at_0_K_eV": {"Ag": 0.0, "Si": -1.62}, "in_equilibrium_with": ["elemental Ag", "N₂ gas at 1000 K and 1 bar"]}, "unpaired_electrons": {"+1": 2, "0": null, "-1": null, "-2": 1, "-3": 0}, "capture_of_a_carrier": {"charge_before": -3, "captures": "hole", "zero_phonon_line_eV": 3.43, "relaxation_energy_eV": 0.72, "mean_phonon_energy_meV": 78, "huang_rhys_factor": 9.1, "classical_barrier_to_nonradiative_capture_eV": 2.57, "emission_peak_if_radiative_eV": 2.71, "emission_width_at_300_K_eV": 0.58}}, "structure": {"cell": {"a": 7.606, "c": 2.906}, "sites": [["Si", "6h", 0.1755, 0.4061, 0.25], ["N", "2c", "1/3", "2/3", 0.25], ["N", "6h", 0.3303, 0.2991, 0.25]], "relaxed_in": "r²SCAN", "starting_structure": "a measured one from the Crystallography Open Database"}, "ground_state": {"method": "r²SCAN", "program": "our DFT code", "energy_above_hull_meV_per_atom": 0, "magnetic_order": "none"}, "notes_on_the_results": {"notes": ["Charges from +1 to −3 were calculated, in a supercell of 84 atoms whose images lie 9.6 Å apart. There, at one mean-value k-point, away from Γ, VASP relaxed 30 defect structures with PBEsol, and then, with r²SCAN, the best at each charge that the defect held. A relaxation stops, often at its first step in the second functional, once it is predicted to gain under 4 meV more in the first or 8 meV in the second, and that gain is counted. One that runs out of steps may have up to 50 meV left. The size correction (after Kumagai and Oba) uses a static permittivity of 7.7.", "Aligned by the mean electrostatic potential, HSE06's valence-band top lies 0.68 eV below r²SCAN's, and its conduction-band bottom 0.11 eV above r²SCAN's, whose gap is 4.98 eV with the supercell's settings. Unless it is said below, a deep level stays put while those edges move, so its depth changes by that edge's shift.", "With r²SCAN, VASP also relaxed the states that are stable or nearly so in a larger supercell, of 168 atoms whose images lie 13.2 Å apart, and corrected them likewise. That changed their energies by −0.01 eV at +1, −0.02 eV at 0, −0.03 eV at −1, −0.02 eV at −2 and −0.01 eV at −3. The results include those changes, while the structures, the relaxation that follows a capture and any other state's energy are the first cell's. Counting from the valence-band top, the first cell alone gave (+1/0) at 0.43 eV; (0/−1) at 1.32 eV; (−1/−2) at 2.23 eV; (−2/−3) at 3.42 eV.", "At a charge of −3, it has 4 N at 2.06 to 2.29 Å, where Si had 4 N at 1.73 Å, and lies 0.3 Å off the site. At a charge of −2, with one unpaired electron and 72% of the atoms' spin on one Ag and one N, it has 4 N at 2.05 to 2.10 Å, where Si had 4 N at 1.73 Å. At a charge of −1, with two unpaired electrons and 69% of the atoms' spin on one Ag and two N, it has 4 N at 2.03 to 2.08 Å, where Si had 4 N at 1.73 Å. At a charge of 0, with three unpaired electrons and 63% of the atoms' spin on one Ag and two N, it has 4 N at 1.98 to 2.07 Å, where Si had 4 N at 1.73 Å. At a charge of +1, with two unpaired electrons and 77% of the atoms' spin on four N and one Ag, it has 4 N at 1.95 to 2.13 Å, where Si had 4 N at 1.73 Å, and lies 0.4 Å off the site.", "At a charge of −3 the defect can capture a hole from the valence-band top, which frees 3.43 eV. The atoms then move, by 2.9 amu^½ Å in mass-weighted distance, and give 0.72 eV to phonons, so the emission peaks at 2.71 eV. Of that relaxation, 0.24 eV is the correction for the cell's size, mostly for the ions' polarisation beyond it. The motion and its forces are only those within the cell. By the forces that set off that motion, the phonons' mean energy is 78 meV, and so the Huang–Rhys factor is 9.1. That makes the band 0.56 eV wide at half its height in the cold, and 0.58 eV at 300 K. The two states' parabolas cross 2.6 eV up, which is the classical barrier to capture without light. Any error in HSE06's gap passes into these energies. Stiff modes rule the phonons' mean energy, so the Huang–Rhys factor is a lower bound. This isn't the light of a transition within Ag's own d or f shells, which wasn't calculated. The hole is taken from its band's edge, though by this method it first traps itself in this crystal, by 0.16 eV, which would lower the zero-phonon line by as much. In our tests in GaN, this method's emission peaks were 0.15 to 0.9 eV too low.", "Where Ag has a partly filled d or f shell, its levels are less sure, since r²SCAN misplaces such a shell. The spin isn't settled, since in the first supercell, with one unpaired electron the charge of 0 lies only about 0.13 eV higher than with three; and with no unpaired electrons the charge of −1 lies only about 0.07 eV higher than with two.", "N₂ is taken as no richer than at 1000 K and 1 bar, and all else is at 0 K. With the Fermi level less than 0.46 eV below the conduction-band bottom its energy is below zero, so it would form until it had pushed the Fermi level back. The supercell's shape and volume were held, and the strain around this Ag reaches its images, so the formation energies may be too high or too low.", "The size correction reaches 2.2 eV in the first supercell, so the energy at a charge of −3 is less sure. The level (+1/0) lies inside r²SCAN's own valence band, and would leave the gap if it moved with that edge to HSE06's. Each charge's spin was chosen at a k-point that splits degenerate levels, and in PBEsol unless another came close there, so a higher one may be the true one. Only the nearest neighbours are listed, so longer bonds may be left out. HSE06 often makes so wide a gap too narrow, by a few tenths of an eV or, in the widest, by over 2 eV, so levels may lie further from one edge or both than is given, and one just inside the true gap may be missed. The edges' error also passes into the formation energies of charged states, and of those with a shallow or localised carrier.", "The functionals r²SCAN, HSE06 and DD-RSH-CAM agree that this defect can turn positive (a donor level) or negative (an acceptor level), and that it is stable at a charge of +1, 0, −1, −2 and −3. A level counts here however deep it is, and needn't dope the crystal. Of the levels that can be compared, (0/−1) differs most: r²SCAN, HSE06 and DD-RSH-CAM put it 23%, 17% and 24% of the way up their gaps, and differ by 7% of the gap. These results aren't independent: each hybrid starts from r²SCAN's structures and spins and tries no other charge, and r²SCAN takes HSE06's band edges.", "Across a series of dopants on Si's site in this crystal, r²SCAN, HSE06 and DD-RSH-CAM mostly agree on the trend of the levels that all three give as values. Among 17 dopants, 121 pairs of those levels have the same charges and lie at least 5% of the gap apart in some functional, and all three put 120 of these pairs in the same order. That leaves out any level that one of them doesn't settle, on which they may agree less. On whether a dopant can turn positive, negative, both or neither anywhere in the gap, they agree for 11 of the 12 whose stable charges all three give."]}, "run_times": {"this_property": ["Our DFT code, r²SCAN single point (14 atoms, 72 k-points): 5 s on 4 vCPUs (AMD EPYC).", "Our DFT code, HSE06 single point with band energies (14 atoms, 63 k-points, bands at 6 k-points): 34 s on 16 vCPUs (AMD EPYC).", "Our DFT code, r²SCAN single point with band energies (14 atoms, 160 k-points, bands at 4 k-points): 6 s on 4 vCPUs (AMD EPYC).", "Our DFT code, r²SCAN DFPT Γ-point phonons, permittivity and Born charges with their ground state (14 atoms, 72 k-points, further k-points of its own for the field's response): 18 s on 16 vCPUs (AMD EPYC).", "pydefect, finite-size charge corrections, 37 runs: 1 to 3 s each on 4 vCPUs (AMD EPYC), summing to 87 s.", "Its runs, timed or not, include those on the perfect crystal, and any on an element, but not those behind its hull of competing phases."]}}